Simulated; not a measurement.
{"material": "P6₃/mmc Hf₃Al₃C₅(0001) on Fm-3m TaN(100)", "family": "joints between two conductors", "design": {"substrate": "TaN Fm-3m", "film": "Hf3Al3C5", "fit": 1}, "method": "One abrupt interface between two stoichiometric slabs in vacuum, at 0 K, with the film strained to the substrate. Indices are on the axes of each space group's standard setting. Each crystal was relaxed beforehand in r²SCAN+rVV10 in VASP. The learned potential PET-MAD ranked its faces and endings, and with D3 chose the arrangement, and but for magnetic metals and some other magnets set the film's thinning and inner displacements and each slab's far face, which DFT holds as they are. r²SCAN+rVV10 in our DFT code (PAW, 480 eV, dipole correction) relaxed up to 6 Å on each side of the interface, and the same atoms of each slab alone, for up to three pairs of endings. The values are those of the pair with the highest work of separation less the cost of its two cuts, which is the potential's less what the bare slabs gain in DFT.", "check_against_measurements": {"summary": "The works were compared with published values for 30 pairs. The 6 pairs of solid elements, whose values rest on estimated surface energies, were 0.27 J/m² off (root mean square), but the 24 of a metal on a carbide, nitride or boride, mostly measured as liquid drops and then raised by 28% (the median by which the solid metals' calculated surface energies exceed their liquids' measured surface tensions), were 1.3 J/m² too high on average, and their differences hardly beat predicting none (1.15 against 1.26 J/m²). The work functions of 41 faces, nearly all of elements, were 0.31 eV off, and 0.11 eV too low on average. Works between other compounds, and the distance, are unchecked. About a fifth of the library was added after this comparison: most of its magnets, ordered alloys and semimetals, every crystal of over 24 atoms, and those with Pr, Nd or a noble gas.", "properties": {"work of separation": {"bar": "missed, with an error in a change of 1.18 J/m², against a bar of 0.45 and 1.44 for predicting no change", "least_change_taken_as_resolved": "1.45 J/m²"}, "contact potential": {"bar": "missed, with an error in a change of 0.41 eV, against a bar of 0.30 and 0.82 for predicting no change", "least_change_taken_as_resolved": "0.45 eV"}}}, "warnings": ["Nothing tests how far the two crystals would react in time, or whether this interface could be grown. Other faces, endings or oxygen contents can give very different values."], "caution": "Some of these results are doubtful; see the notes after them.", "substrate": {"formula": "TaN", "space_group": "Fm-3m", "lattice_lengths_A": [4.389, 4.389, 4.389], "face": "(100)", "cells_in_the_ending": 1, "outer_planes_before_relaxing": "TaN, TaN at 2.2 Å", "on_the_relaxed_bare_face": "each element's outermost atom lies at a depth of 0.0 Å for N and 0.4 Å for Ta", "bare_work_function_eV": 3.09}, "film": {"formula": "Hf3Al3C5", "space_group": "P6_3/mmc", "lattice_lengths_A": [3.312, 3.312, 27.327], "face": "(0001)", "cells_in_the_ending": 1, "outer_planes_before_relaxing": "Al, C at 0.7 Å, Hf at 2.2 Å", "on_the_relaxed_bare_face": "each element's outermost atom lies at a depth of 0.0 Å for Al, 0.6 Å for C and 2.2 Å for Hf", "note": "The lattice lengths are the unstrained crystal's, and the bare levels the strained film's.", "bare_work_function_eV": 3.09}, "fit": "12 cells of Hf₃Al₃C₅(0001) on 12 of TaN(100), with [1-210] along [01-2], in 115.6 Å² and 276 atoms; the film is strained by +4.2% and −2.7% in the plane and −0.2% along its normal", "values": {"work_of_separation_J_per_m2": 2.28, "shortest_distance_across_A": 1.87, "contact_potential_eV": -0.0}, "standard_errors": {}, "definitions": {"work_of_separation_J_per_m2": "The energy to part the interface into two relaxed slabs, with the film still strained.", "shortest_distance_across_A": "The shortest distance between an atom of the substrate and one of the film.", "contact_potential_eV": "The film's work function less the substrate's, on the bare faces that join."}, "search": ["the learned potential PET-MAD, with D3's dispersion, relaxed 32 placings of 2 pairs of endings, and has a work of separation of 1.85 J/m² for this one", "TaN ends, before relaxing and in one cell of its face, in TaN, TaN at 2.2 Å", "Hf₃Al₃C₅ ends, before relaxing and in one cell of its face, in Al, C at 0.7 Å, Hf at 2.2 Å"], "other_endings": ["in the same DFT with Hf₃Al₃C₅ ending in AlC, Al at 2.0 Å, C at 2.7 Å, which ranks 0.45 J/m² behind: contact potential +1.24 eV and work of separation 1.84 J/m², with a bare work function of 4.33 eV for Hf₃Al₃C₅ and Al–N nearest across (its joined cell's furthest atom, of Ta, moved 0.82 Å)"], "bonding": "shortest distance across 1.87 Å (Al–N, the film's atom first); contacts within 1.17 times their covalent radii and 0.7 Å of both atoms' shortest: Al–N 4.3 per nm² at 1.87–1.95 Å, Al–Ta 6.9 per nm² at 2.80–3.40 Å", "structure": {"cell_A": [[3.103, 9.309, 0.0], [-12.413, 0.0, 0.0], [0.0, 0.0, 40.32]], "symbols": "Ta N Ta N Ta N Ta N Ta N Ta N Ta N Ta N Ta N Ta N Ta N Ta N Ta N Ta N Ta N Ta N Ta N Ta N Ta N Ta N Ta N Ta N Ta N Ta N Ta N Ta N Ta N Ta N Ta N Ta N Ta N Ta N Ta N Ta N Ta N Ta N Ta N Ta N Ta N Ta N Ta N Ta N Ta N Ta N Ta N Ta N Ta N Ta N Ta N Ta N Ta N Ta N Ta N Ta N Ta N Ta N Ta N Ta N Ta N Ta N Ta N Ta N Ta N Ta N Ta N Ta N Ta N Ta N Ta N Ta N Ta N Ta N Al C Al C Hf C Hf C Hf C Al Al C Al C Hf C Hf C Hf C Al Al C Al C Hf C Hf C Hf C Al Al C Al C Hf C Hf C Hf C Al Al C Al C Hf C Hf C Hf C Al Al C Al C Hf C Hf C Hf C Al Al C Al C Hf C Hf C Hf C Al Al C Al C Hf C Hf C Hf C Al Al C Al C Hf C Hf C Hf C Al Al C Al C Hf C Hf C Hf C Al Al C Al C Hf C Hf C Hf C Al Al C Al C Hf C Hf C Hf C Al", "substrate_atoms": 144, "positions_from_the_learned_potential_A": [[-8.04, 1.45, 7.61], [-6.48, 9.21, 7.25], [-6.44, 9.23, 9.54], [-8.0, 1.48, 9.79], [-8.05, 1.46, 12.0], [-6.51, 9.22, 11.79], [-9.6, 0.01, 14.02], [-7.92, 1.42, 14.33], [-7.97, 1.47, 16.56], [-6.52, 9.3, 16.28], [-9.44, 0.0, 18.5], [-7.85, 1.5, 19.03], [-8.04, 4.55, 7.61], [-9.59, 3.0, 7.25], [-9.55, 3.02, 9.54], [-8.0, 4.58, 9.79], [-8.05, 4.57, 12.0], [-9.61, 3.01, 11.79], [-9.47, 2.96, 14.0], [-8.07, 4.69, 14.25], [-8.06, 4.65, 16.45], [-9.48, 2.99, 16.21], [-9.57, 3.02, 18.51], [-8.07, 4.57, 18.63], [-8.04, 7.65, 7.61], [-9.59, 6.11, 7.25], [-9.55, 6.13, 9.54], [-8.0, 7.68, 9.79], [-8.05, 7.67, 12.0], [-9.61, 6.11, 11.79], [-9.6, 6.23, 13.99], [-7.9, 7.63, 14.27], [-7.95, 7.62, 16.49], [-9.62, 6.23, 16.21], [-9.59, 6.1, 18.45], [-7.96, 7.76, 18.67], [-4.93, 1.45, 7.61], [-3.38, 9.21, 7.25], [-3.34, 9.23, 9.54], [-4.89, 1.48, 9.79], [-4.95, 1.46, 12.0], [-3.4, 9.22, 11.79], [-3.29, 9.19, 14.01], [-4.97, 1.58, 14.25], [-4.94, 1.58, 16.46], [-3.29, 9.24, 16.24], [-3.25, 9.21, 18.44], [-4.89, 1.5, 18.65], [-4.93, 4.55, 7.61], [-6.48, 3.0, 7.25], [-6.44, 3.02, 9.54], [-4.89, 4.58, 9.79], [-4.95, 4.57, 12.0], [-6.51, 3.01, 11.79], [-6.52, 3.11, 14.0], [-4.8, 4.52, 14.23], [-4.82, 4.51, 16.42], [-6.52, 3.12, 16.23], [-6.42, 3.14, 18.47], [-4.85, 4.7, 18.54], [-4.93, 7.65, 7.61], [-6.48, 6.11, 7.25], [-6.44, 6.13, 9.54], [-4.89, 7.68, 9.79], [-4.95, 7.67, 12.0], [-6.51, 6.11, 11.79], [-6.36, 6.1, 14.0], [-4.96, 7.79, 14.35], [-4.93, 7.75, 16.58], [-6.36, 6.07, 16.26], [-6.53, 6.11, 18.47], [-4.94, 7.69, 19.04], [-1.83, 1.45, 7.61], [-0.28, 9.21, 7.25], [-0.24, 9.23, 9.54], [-1.79, 1.48, 9.79], [-1.84, 1.46, 12.0], [-0.3, 9.22, 11.79], [-3.41, 0.03, 13.99], [-1.68, 1.41, 14.24], [-1.69, 1.45, 16.43], [-3.39, 0.05, 16.23], [-0.28, 9.19, 18.47], [-1.84, 1.48, 18.58], [-1.83, 4.55, 7.61], [-3.38, 3.0, 7.25], [-3.34, 3.02, 9.54], [-1.79, 4.58, 9.79], [-1.84, 4.57, 12.0], [-3.4, 3.01, 11.79], [-3.26, 2.97, 13.99], [-1.86, 4.69, 14.23], [-1.85, 4.67, 16.42], [-3.24, 2.96, 16.21], [-3.32, 3.11, 18.44], [-1.76, 4.6, 18.57], [-1.83, 7.65, 7.61], [-3.38, 6.11, 7.25], [-3.34, 6.13, 9.54], [-1.79, 7.68, 9.79], [-1.84, 7.67, 12.0], [-3.4, 6.11, 11.79], [-3.42, 6.24, 14.0], [-1.71, 7.64, 14.26], [-1.75, 7.66, 16.42], [-3.42, 6.19, 16.25], [-3.25, 6.26, 18.51], [-1.85, 7.85, 19.37], [-11.14, 1.45, 7.61], [2.83, 9.21, 7.25], [2.87, 9.23, 9.54], [-11.1, 1.48, 9.79], [-11.15, 1.46, 12.0], [2.8, 9.22, 11.79], [2.96, 9.18, 14.0], [-11.16, 1.57, 14.32], [-11.15, 1.55, 16.55], [2.94, 9.17, 16.26], [2.82, 9.19, 18.46], [-11.11, 1.39, 18.96], [1.27, 4.55, 7.61], [-0.28, 3.0, 7.25], [-0.24, 3.02, 9.54], [1.31, 4.58, 9.79], [1.26, 4.57, 12.0], [-0.3, 3.01, 11.79], [-0.29, 3.11, 13.99], [1.41, 4.53, 14.23], [1.38, 4.52, 16.41], [-0.29, 3.14, 16.2], [-0.26, 3.02, 18.47], [1.25, 4.62, 18.56], [1.27, 7.65, 7.61], [-0.28, 6.11, 7.25], [-0.24, 6.13, 9.54], [1.31, 7.68, 9.79], [1.26, 7.67, 12.0], [-0.3, 6.11, 11.79], [-0.15, 6.09, 13.99], [1.24, 7.8, 14.26], [1.23, 7.76, 16.46], [-0.16, 6.07, 16.22], [-0.34, 6.23, 18.49], [1.31, 7.65, 18.66], [-10.32, 5.53, 33.07], [1.64, 7.39, 32.86], [1.65, 7.37, 30.9], [-10.33, 5.56, 30.0], [-8.87, 6.87, 28.61], [1.65, 7.37, 27.32], [-10.32, 5.56, 25.99], [-8.84, 6.86, 24.58], [1.63, 7.33, 23.36], [-10.34, 5.54, 21.96], [-8.89, 6.83, 21.06], [-6.96, 6.31, 33.07], [-7.41, 8.17, 32.86], [-7.4, 8.15, 30.9], [-6.97, 6.33, 30.0], [-5.51, 7.65, 28.61], [-7.4, 8.14, 27.32], [-6.97, 6.34, 25.96], [-5.52, 7.64, 24.58], [-7.38, 8.12, 23.29], [-6.92, 6.33, 21.69], [-5.38, 7.62, 21.03], [-3.6, 7.08, 33.07], [-4.05, 8.95, 32.86], [-4.04, 8.93, 30.9], [-3.61, 7.11, 30.0], [-2.15, 8.42, 28.61], [-4.04, 8.92, 27.32], [-3.62, 7.11, 25.99], [-2.17, 8.41, 24.64], [-4.0, 8.89, 23.36], [-3.6, 7.09, 21.96], [-2.05, 8.3, 21.18], [-0.24, 7.86, 33.07], [-3.79, 0.41, 32.86], [-3.78, 0.39, 30.9], [-0.24, 7.89, 30.0], [1.21, 9.2, 28.61], [-3.78, 0.39, 27.32], [-0.24, 7.88, 26.0], [1.22, 9.17, 24.64], [-3.76, 0.37, 23.4], [-0.22, 7.87, 22.05], [1.1, 9.21, 21.13], [-9.29, 8.63, 33.07], [-0.43, 1.19, 32.86], [-0.42, 1.17, 30.9], [-9.29, 8.66, 30.0], [-10.94, 0.66, 28.61], [-0.42, 1.16, 27.32], [-9.29, 8.65, 25.97], [-10.93, 0.61, 24.6], [-0.42, 1.15, 23.36], [-9.33, 8.73, 21.7], [-11.0, 0.8, 21.03], [-9.03, 0.1, 33.07], [-9.48, 1.96, 32.86], [-9.47, 1.94, 30.9], [-9.04, 0.13, 30.0], [-7.58, 1.44, 28.61], [-9.47, 1.94, 27.32], [-9.04, 0.12, 25.97], [-7.58, 1.4, 24.62], [-9.47, 1.91, 23.37], [-9.09, 0.15, 21.67], [-7.62, 1.48, 21.04], [-5.67, 0.88, 33.07], [-6.12, 2.74, 32.86], [-6.11, 2.72, 30.9], [-5.67, 0.9, 30.0], [-4.22, 2.22, 28.61], [-6.11, 2.71, 27.32], [-5.68, 0.9, 25.99], [-4.22, 2.18, 24.66], [-6.1, 2.68, 23.38], [-5.7, 0.89, 21.81], [-4.2, 2.21, 21.12], [-2.31, 1.65, 33.07], [-2.75, 3.51, 32.86], [-2.74, 3.5, 30.9], [-2.31, 1.68, 30.0], [-0.86, 2.99, 28.61], [-2.75, 3.49, 27.32], [-2.31, 1.67, 26.0], [-0.85, 2.95, 24.66], [-2.75, 3.45, 23.4], [-2.33, 1.68, 22.0], [-0.86, 3.01, 21.18], [-11.36, 2.43, 33.07], [0.61, 4.29, 32.86], [0.62, 4.27, 30.9], [-11.36, 2.45, 30.0], [-9.91, 3.77, 28.61], [0.62, 4.26, 27.32], [-11.36, 2.44, 25.99], [-9.88, 3.73, 24.64], [0.62, 4.23, 23.39], [-11.37, 2.47, 22.03], [-9.91, 3.73, 21.16], [-8.0, 3.2, 33.07], [-8.44, 5.07, 32.86], [-8.43, 5.05, 30.9], [-8.0, 3.23, 30.0], [-6.55, 4.54, 28.61], [-8.44, 5.04, 27.32], [-8.0, 3.23, 25.99], [-6.54, 4.52, 24.62], [-8.43, 5.0, 23.35], [-8.0, 3.22, 21.99], [-6.5, 4.4, 21.11], [-4.63, 3.98, 33.07], [-5.08, 5.84, 32.86], [-5.07, 5.82, 30.9], [-4.64, 4.01, 30.0], [-3.19, 5.32, 28.61], [-5.07, 5.82, 27.32], [-4.65, 4.01, 26.0], [-3.19, 5.29, 24.66], [-5.04, 5.78, 23.36], [-4.64, 3.99, 22.02], [-3.16, 5.23, 21.19], [-1.27, 4.75, 33.07], [-1.72, 6.62, 32.86], [-1.71, 6.6, 30.9], [-1.28, 4.78, 30.0], [0.18, 6.1, 28.61], [-1.71, 6.59, 27.32], [-1.27, 4.77, 26.01], [0.2, 6.07, 24.66], [-1.7, 6.54, 23.42], [-1.31, 4.78, 22.04], [0.15, 6.04, 21.19]], "relaxed_positions_A": [[-8.04, 1.45, 7.61], [-6.48, 9.21, 7.25], [-6.44, 9.23, 9.54], [-8.0, 1.48, 9.79], [-8.05, 1.46, 12.0], [-6.51, 9.22, 11.79], [-9.68, -0.05, 14.01], [-7.99, 1.36, 14.26], [-8.01, 1.43, 16.46], [-6.46, 9.2, 16.26], [-9.48, -0.15, 18.53], [-7.83, 1.36, 19.39], [-8.04, 4.55, 7.61], [-9.59, 3.0, 7.25], [-9.55, 3.02, 9.54], [-8.0, 4.58, 9.79], [-8.05, 4.57, 12.0], [-9.61, 3.01, 11.79], [-9.43, 3.02, 13.99], [-8.01, 4.72, 14.2], [-8.14, 4.57, 16.38], [-9.55, 2.97, 16.25], [-9.55, 2.79, 18.6], [-7.99, 4.49, 18.56], [-8.04, 7.65, 7.61], [-9.59, 6.11, 7.25], [-9.55, 6.13, 9.54], [-8.0, 7.68, 9.79], [-8.05, 7.67, 12.0], [-9.61, 6.11, 11.79], [-9.7, 6.16, 14.0], [-7.96, 7.55, 14.23], [-8.06, 7.7, 16.48], [-9.56, 6.22, 16.2], [-9.5, 5.92, 18.45], [-7.97, 7.6, 18.71], [-4.93, 1.45, 7.61], [-3.38, 9.21, 7.25], [-3.34, 9.23, 9.54], [-4.89, 1.48, 9.79], [-4.95, 1.46, 12.0], [-3.4, 9.22, 11.79], [-3.24, 9.2, 14.0], [-4.93, 1.59, 14.24], [-4.93, 1.46, 16.47], [-3.36, 9.24, 16.24], [-3.39, 9.21, 18.49], [-4.6, 1.75, 19.47], [-4.93, 4.55, 7.61], [-6.48, 3.0, 7.25], [-6.44, 3.02, 9.54], [-4.89, 4.58, 9.79], [-4.95, 4.57, 12.0], [-6.51, 3.01, 11.79], [-6.57, 3.04, 14.02], [-4.86, 4.41, 14.17], [-4.85, 4.55, 16.36], [-6.49, 3.08, 16.29], [-6.53, 2.9, 18.53], [-4.89, 4.6, 18.51], [-4.93, 7.65, 7.61], [-6.48, 6.11, 7.25], [-6.44, 6.13, 9.54], [-4.89, 7.68, 9.79], [-4.95, 7.67, 12.0], [-6.51, 6.11, 11.79], [-6.31, 6.1, 14.02], [-4.93, 7.81, 14.25], [-4.88, 7.7, 16.46], [-6.48, 6.09, 16.3], [-6.28, 6.21, 18.45], [-5.1, 7.59, 19.47], [-1.83, 1.45, 7.61], [-0.28, 9.21, 7.25], [-0.24, 9.23, 9.54], [-1.79, 1.48, 9.79], [-1.84, 1.46, 12.0], [-0.3, 9.22, 11.79], [-3.54, -0.09, 14.01], [-1.8, 1.24, 14.13], [-1.76, 1.55, 16.27], [-3.33, -0.06, 16.26], [-0.39, 9.3, 18.53], [-1.8, 1.48, 18.39], [-1.83, 4.55, 7.61], [-3.38, 3.0, 7.25], [-3.34, 3.02, 9.54], [-1.79, 4.58, 9.79], [-1.84, 4.57, 12.0], [-3.4, 3.01, 11.79], [-3.18, 2.97, 14.01], [-1.81, 4.74, 14.12], [-1.84, 4.55, 16.28], [-3.36, 2.98, 16.2], [-3.47, 3.01, 18.39], [-1.78, 4.58, 18.32], [-1.83, 7.65, 7.61], [-3.38, 6.11, 7.25], [-3.34, 6.13, 9.54], [-1.79, 7.68, 9.79], [-1.84, 7.67, 12.0], [-3.4, 6.11, 11.79], [-3.51, 6.15, 13.99], [-1.8, 7.52, 14.25], [-1.85, 7.7, 16.43], [-3.37, 6.12, 16.26], [-3.35, 6.28, 18.58], [-1.96, 7.92, 19.43], [-11.14, 1.45, 7.61], [2.83, 9.21, 7.25], [2.87, 9.23, 9.54], [-11.1, 1.48, 9.79], [-11.15, 1.46, 12.0], [2.8, 9.22, 11.79], [3.04, 9.21, 14.0], [-11.11, 1.61, 14.26], [-11.11, 1.45, 16.45], [2.79, 9.23, 16.22], [2.97, 9.19, 18.4], [-11.06, 1.17, 19.35], [1.27, 4.55, 7.61], [-0.28, 3.0, 7.25], [-0.24, 3.02, 9.54], [1.31, 4.58, 9.79], [1.26, 4.57, 12.0], [-0.3, 3.01, 11.79], [-0.41, 2.99, 14.05], [1.29, 4.42, 14.17], [1.42, 4.58, 16.37], [-0.2, 3.09, 16.29], [-0.06, 2.85, 18.52], [1.3, 4.52, 18.49], [1.27, 7.65, 7.61], [-0.28, 6.11, 7.25], [-0.24, 6.13, 9.54], [1.31, 7.68, 9.79], [1.26, 7.67, 12.0], [-0.3, 6.11, 11.79], [-0.08, 6.14, 14.03], [1.3, 7.86, 14.15], [1.27, 7.63, 16.34], [-0.24, 6.07, 16.29], [-0.49, 6.37, 18.53], [1.27, 7.67, 18.43], [-10.42, 5.39, 33.25], [1.54, 7.25, 33.04], [1.55, 7.23, 31.08], [-10.43, 5.42, 30.18], [-8.97, 6.73, 28.79], [1.55, 7.23, 27.5], [-10.44, 5.42, 26.16], [-8.96, 6.73, 24.78], [1.53, 7.2, 23.51], [-10.47, 5.43, 22.12], [-9.02, 6.69, 21.19], [-7.06, 6.16, 33.25], [-7.51, 8.03, 33.04], [-7.5, 8.01, 31.08], [-7.06, 6.19, 30.18], [-5.61, 7.5, 28.79], [-7.5, 8.0, 27.5], [-7.07, 6.2, 26.14], [-5.63, 7.49, 24.79], [-7.49, 7.98, 23.48], [-7.07, 6.21, 21.96], [-5.52, 7.52, 21.3], [-3.7, 6.94, 33.25], [-4.15, 8.8, 33.04], [-4.13, 8.78, 31.08], [-3.7, 6.97, 30.18], [-2.25, 8.28, 28.79], [-4.14, 8.78, 27.5], [-3.71, 6.97, 26.17], [-2.25, 8.27, 24.83], [-4.1, 8.76, 23.55], [-3.69, 6.97, 22.17], [-2.19, 8.21, 21.31], [-0.34, 7.72, 33.25], [-3.89, 0.27, 33.04], [-3.88, 0.25, 31.08], [-0.34, 7.74, 30.18], [1.11, 9.06, 28.79], [-3.88, 0.24, 27.5], [-0.35, 7.74, 26.17], [1.12, 9.05, 24.81], [-3.87, 0.22, 23.57], [-0.35, 7.76, 22.16], [1.03, 9.08, 21.23], [-9.39, 8.49, 33.25], [-0.52, 1.05, 33.04], [-0.51, 1.03, 31.08], [-9.39, 8.52, 30.18], [-11.04, 0.52, 28.79], [-0.52, 1.02, 27.5], [-9.4, 8.52, 26.14], [-11.04, 0.49, 24.79], [-0.53, 1.02, 23.51], [-9.43, 8.57, 21.92], [-11.07, 0.65, 21.23], [-9.13, -0.04, 33.25], [-9.58, 1.82, 33.04], [-9.56, 1.8, 31.08], [-9.13, -0.01, 30.18], [-7.68, 1.3, 28.79], [-9.57, 1.8, 27.5], [-9.15, -0.01, 26.15], [-7.68, 1.28, 24.82], [-9.59, 1.79, 23.55], [-9.19, 0.03, 22.01], [-7.72, 1.32, 21.28], [-5.77, 0.73, 33.25], [-6.21, 2.6, 33.04], [-6.2, 2.58, 31.08], [-5.77, 0.76, 30.18], [-4.32, 2.07, 28.79], [-6.21, 2.57, 27.5], [-5.78, 0.76, 26.17], [-4.32, 2.06, 24.82], [-6.21, 2.56, 23.56], [-5.83, 0.73, 22.09], [-4.38, 2.02, 21.31], [-2.4, 1.51, 33.25], [-2.85, 3.37, 33.04], [-2.84, 3.35, 31.08], [-2.41, 1.54, 30.18], [-0.96, 2.85, 28.79], [-2.84, 3.35, 27.5], [-2.41, 1.54, 26.17], [-0.96, 2.83, 24.82], [-2.83, 3.33, 23.54], [-2.45, 1.57, 22.11], [-0.96, 2.88, 21.24], [-11.45, 2.28, 33.25], [0.51, 4.15, 33.04], [0.52, 4.13, 31.08], [-11.46, 2.31, 30.18], [-10.01, 3.63, 28.79], [0.52, 4.12, 27.5], [-11.47, 2.31, 26.16], [-10.0, 3.61, 24.82], [0.51, 4.11, 23.54], [-11.48, 2.35, 22.19], [-10.0, 3.63, 21.26], [-8.09, 3.06, 33.25], [-8.54, 4.92, 33.04], [-8.53, 4.9, 31.08], [-8.1, 3.09, 30.18], [-6.64, 4.4, 28.79], [-8.53, 4.9, 27.5], [-8.11, 3.1, 26.16], [-6.64, 4.39, 24.81], [-8.54, 4.88, 23.52], [-8.1, 3.11, 22.14], [-6.62, 4.35, 21.27], [-4.73, 3.84, 33.25], [-5.18, 5.7, 33.04], [-5.17, 5.68, 31.08], [-4.74, 3.86, 30.18], [-3.28, 5.18, 28.79], [-5.17, 5.67, 27.5], [-4.74, 3.87, 26.17], [-3.29, 5.16, 24.83], [-5.13, 5.65, 23.54], [-4.75, 3.87, 22.1], [-3.26, 5.17, 21.27], [-1.37, 4.61, 33.25], [-1.82, 6.48, 33.04], [-1.81, 6.46, 31.08], [-1.38, 4.64, 30.18], [0.08, 5.95, 28.79], [-1.81, 6.45, 27.5], [-1.38, 4.64, 26.17], [0.09, 5.94, 24.83], [-1.8, 6.42, 23.56], [-1.4, 4.65, 22.15], [0.03, 5.94, 21.25]], "largest_force_eV_per_A": 0.072}, "notes_on_the_results": {"warnings": ["Hf₃Al₃C₅ has few states at its Fermi level, which its faces, strain or doping can therefore move, and it's calculated without spin–orbit coupling."]}, "run_times": ["structure search with the learned potential PET-MAD and D3 (276 atoms): 376 s on 16 vCPUs (Intel Xeon).", "r²SCAN+rVV10 relaxation of a slab in our DFT code, 8 runs (132 to 276 atoms): 101 to 3,662 s each on 16 vCPUs (AMD EPYC, Intel Xeon).", "r²SCAN+rVV10 single point of a slab in our DFT code, 3 runs (144 to 276 atoms): 168 to 1,234 s each on 60 vCPUs (AMD EPYC, Intel Xeon).", "r²SCAN+rVV10 single point of a slab in our DFT code, 3 runs (132 to 144 atoms): 69 to 311 s each on 16 vCPUs (AMD EPYC)."]}